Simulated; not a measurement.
{"film": "amorphous In–Zn oxide (In:Zn = 5:1)", "defect": "one added H", "series": "Added H atoms in amorphous In–Zn oxide (In:Zn = 5:1), from site to site", "method": "Plane-wave PAW DFT in our DFT code, at the one k-point (¼, ¼, ¼) and at the film's own fixed lattice. r²SCAN found the structures, with the middle of a smooth cutoff at 330 eV in the searches and then at 540 eV. HSE06, DD-PBE0 and HISS are single points at those structures, at 510 eV. DD-PBE0 has 1/ε∞ = 0.244 of exact exchange, by the film's calculated ε∞, and HISS is a double range-separated hybrid. An even number of electrons was relaxed without spin, and then tested for a lower magnetic state in r²SCAN, but in the hybrids only at saddles with a narrow gap. \"HSE06, relaxed\" is no single point, but has each structure converged again in HSE06. At each charge DFT relaxed starting structures about the site, and for a full shell that stayed there a learned potential proposed more. The lowest form at the site was taken, which needn't be the lowest in the cell. Where hops were searched, it then settled, step by step, into any lower minimum that it reaches with its electrons kept, either over less than 0.2 eV or, if that minimum is no hop away, by a way no higher than its lowest hop. Values are for the settled form unless they say otherwise. H was searched throughout one sphere, of radius 3.5 Å about an O, so its forms lie at different places. At +1 it's a hydroxyl. At −1 it was searched as H⁻ on metal, and separately as a hydroxyl beside two electrons that metals trap within 4.2 Å of the H, and a level takes the lower of those in each method unless it says otherwise. That second search mostly began by drawing two metals together as the O between them made way. It had no learned potential, hops or settling, so how fast its form arises is unknown, and charge 0 wasn't started from it. A hop moves an O or H by over 1.5 Å to another site, or changes what an H is bonded to. It keeps any trapped electrons at every minimum and saddle on its way, and in r²SCAN has a barrier back of at least 0.15 eV. Its barrier is r²SCAN's highest saddle over the start, with no zero-point energy or correction for images. Where it has several, those within 0.1 eV of that one were tested too, and some lower ones, as where its prefactor is large. Its rate adds the waiting time over any of them that lengthens the wait by a quarter or more in some method. An untested one may still be the slowest. A rate is along that one way, and counts no time in any minimum but the start. A hop's end may fall further. A single hop may be undone, so these aren't the activation energies of diffusion. Climbing-image nudged elastic bands (NEBs) ran towards the likeliest neighbouring minima. A saddle was sought at each hump, and any that converged was relaxed down both sides, until saddles, or NEBs with no hump, joined the two ends, or a few rounds had run. The lowest hops found are given, with each sort of end in turn. Rates are from harmonic transition-state theory with quantum modes and no thermal expansion, times Skodje and Truhlar's tunnelling factor for a parabolic barrier. A prefactor is one saddle's rate divided by exp(−barrier/kT), so it includes the zero-point energy, which the barrier leaves out. Every method's rate has r²SCAN's prefactor, in which any other mode within 15 cm⁻¹ of zero counts as 15. The modes are the whole cell's, at the lower cutoff. Structures and charges are r²SCAN's. In, Ga and Zn count as bonded to O within 2.65, 2.35 and 2.5 Å, and to H within 2.45, 2.2 and 2.25. A bond to O is broken or made if it passes that by 0.15 Å on both sides. Coordinates are in Å from the O, the vacant site, the H or the middle of two H.", "film's_making": "The film is modelled by 7 cubic, periodic and stoichiometric cells of 174 atoms, with no surface and no hydrogen of their own. A learned potential cooled each from a melt, at 30 K/ps from 1,900 to 700 K, at no pressure. Most compositions were cooled more slowly, but those like this one then tend to crystallise. 1 more of this film's cells was dropped for beginning to crystallise. r²SCAN relaxed the cells to zero pressure, though a cube keeps a shear stress of about 1 GPa, and aged them: it put a vacancy (neutral, and +2) or a proton at each O, or a hydride beside each metal atom, relaxed, undid that and relaxed again, and kept any form that was over 0.04 eV lower with no O–O or metal–metal bond. A wider search can still find lower ones. A sputtered or ALD film isn't made so, and its structure may differ.", "known_errors": "At 34 sites r²SCAN's search was repeated with twice the effort and another seed. Of their 50 lowest barriers, 37 stayed within 0.05 eV. The rest moved by a median of 24%, and three several-fold, mostly as the defect began in another form. At the full cutoff and with opposite finite differences, 12 hops' r²SCAN prefactors moved by 0.08 of a decade (root mean square; 20%), but the harmonic approximation itself wasn't tested. Converged again in cells eight times as large, in r²SCAN at the lower cutoff, 61 barriers moved by 0.10 eV (root mean square; 12% of their mean), and most where the defect rearranges the film widely. Nine more had saddles whose filled level lay over r²SCAN's conduction edge or within 0.3 eV of it, and at least four of those ionised. Even with their electrons kept at the defect, the nine fell by 25% on average (17% in HSE06 at those structures), and two by over 75%. At the same structures, 31 r²SCAN barriers differed in VASP by 0.05 eV (root mean square; 6%). Against the RPA at the same structures, 36 barriers of defects with H were on average 12% lower in r²SCAN, and 7 to 8% in HSE06 and DD-PBE0, while HISS's scattered by 12%. For 24 of bare vacancies, the root mean square difference was 5% in HSE06 and DD-PBE0, 10% in r²SCAN and 14% in HISS. ", "lab_check": "We found no measurement of single hops in a film, or of H⁻'s, so only H⁺'s long-range diffusion was tested. For H⁺ in crystalline In₂O₃, HSE06's diffusivity at 450 °C was 6 times the measured one, within our bar of 30 times, but its activation energy was 44% (0.21 eV) too high, which misses our bar of 25%. In amorphous InGaZnO₄, HSE06's diffusivity (a geometric mean of eight cells) was off from four measured ones by a factor of 12 (from the logarithms' root mean square), within the bar of 30, being about 12 times too low at 100 °C and 19 times too high at 400. Its activation energy was 54% (0.44 eV) over the slope through those four, which misses the bar of 25%, and the other methods' were 46 to 68% over. The search was widened after the first comparison, in which HSE06 had a factor of 14 and 61%. The four are from one study, by way of a later paper's figure, of films rich in H whose ratio we took to be 1:1:1, and don't lie on one line: deuterium's slope up to 200 °C is 0.89 eV, and H's from 300 °C is 1.29. In crystalline ZnO, where we set no bar as measured slopes disagree, HSE06's diffusivity at 300 °C was about 85 times two measured ones, which traps may lower. Models of films' anneals and transistors' drift that were built on like calculations have missed their tests against measurements.", "cell": {"atoms": "In60 Zn12 O102", "side_Å": 13.24, "film's_density_g/cm³": 6.63}, "site": "cell 3, site 108, an O that was chosen at random, apart from its cell's others", "charges": [{"charge": "+1", "start": {"hydrogen_is": "a hydroxyl", "hydrogen": [{"nearest_O_Å": 0.992, "next_O_Å": 1.79, "between_those_O_Å": 2.78, "nearest_O's_metals": "Zn at 2.02 Å (4 O), In at 2.18 Å (6 O), In at 2.37 Å (6 O)", "Bader_charge_e": 0.61}]}, "search": "15 relaxations at neighbouring places, 23 NEBs and 32 saddles, after pooling with another search in this cell", "hops": [{"hop": "the proton moves to another O", "saddles_on_the_way": 3, "at_the_highest": "a rearrangement on the way", "H_moves_Å": [1.87], "film's_change": {"furthest_move": "O by 1.41 Å", "move_over_0.5_Å": "5 O and 2 In", "bonds_broken": "4 In–O", "bonds_made": "5 In–O"}, "saddle": {"its_unstable_mode_moves_most": "O", "hydrogen": [{"nearest_O_Å": 0.978, "next_O_Å": 2.04, "between_those_O_Å": 2.99, "nearest_O's_metals": "In at 2.13 Å (5 O), In at 2.16 Å (6 O)", "Bader_charge_e": 0.6}], "moving_O's_metals": "In at 2.07 Å (5 O), In at 2.10 Å (5 O), In at 2.12 Å (6 O)", "atoms_within_3.5_Å_of_the_moving_O_xyz": "O 0.00 0.00 0.00; In -1.85 -0.75 0.54; In 0.17 0.95 -1.86; In 1.88 -0.48 0.84; O 2.26 1.16 -0.98; In 0.34 -2.30 -1.53; O -0.92 -2.66 0.02; O -0.83 -0.89 -2.58; O -0.64 2.79 0.05; O 2.22 -1.71 -0.82; In 0.56 2.43 1.66; O 1.82 0.97 2.25; O -1.68 -0.20 2.56; O -2.99 0.97 0.11; O 1.03 -1.93 2.31", "imaginary_wavenumber_cm⁻¹": 76}, "end": {"hydrogen_is": "a hydroxyl", "hydrogen": [{"nearest_O_Å": 0.982, "next_O_Å": 1.91, "between_those_O_Å": 2.88, "nearest_O's_metals": "In at 2.13 Å (5 O), In at 2.14 Å (6 O)", "Bader_charge_e": 0.61}]}, "end_over_the_start_eV": {"r²SCAN": 0.19, "HSE06": 0.11, "DD-PBE0": 0.12, "HISS": 0.1, "HSE06, relaxed": 0.03}, "barrier_eV": {"r²SCAN": 0.35, "HSE06": 0.33, "DD-PBE0": 0.33, "HISS": 0.33, "HSE06, relaxed": 0.37}, "barrier's_range_across_methods": {"eV": 0.04, "percent_of_their_mean": 11}, "zero-point_change_eV": -0.01, "other_saddles_that_slow_it": [{"over_r²SCAN's_highest_eV": {"r²SCAN": -0.08, "HSE06": 0.01, "DD-PBE0": 0.01, "HISS": 0.13}, "imaginary_wavenumber_cm⁻¹": 933, "zero-point_change_eV": -0.14, "prefactor_THz": {"100 °C": 180.0, "250 °C": 65.0, "400 °C": 38.0}}], "rates": {"100 °C": {"prefactor_THz": 26.0, "log10_of_the_rate_per_second": {"r²SCAN": 8.7, "HSE06": 8.9, "DD-PBE0": 8.9, "HISS": 8.1, "HSE06, relaxed": 8.4}, "range_in_decades": 0.8, "H's_rate_over_D's": 1.0}, "250 °C": {"prefactor_THz": 28.0, "log10_of_the_rate_per_second": {"r²SCAN": 10.1, "HSE06": 10.1, "DD-PBE0": 10.1, "HISS": 9.4, "HSE06, relaxed": 9.7}, "range_in_decades": 0.7, "H's_rate_over_D's": 1.1}, "400 °C": {"prefactor_THz": 29.0, "log10_of_the_rate_per_second": {"r²SCAN": 10.8, "HSE06": 10.7, "DD-PBE0": 10.7, "HISS": 10.1, "HSE06, relaxed": 10.4}, "range_in_decades": 0.6, "H's_rate_over_D's": 1.1}}, "notes": ["Its rates, and H's over D's (in r²SCAN), count the other saddle given too, while the barrier and the prefactor beside them are those of r²SCAN's highest alone. A height over it is from single points at both saddles, as the search left them, with spin tested only at a narrow gap. Relaxed HSE06 takes HSE06's."]}, {"hop": "the proton moves to another O", "saddles_on_the_way": 3, "at_the_highest": "a rearrangement on the way", "H_moves_Å": [1.93], "film's_change": {"furthest_move": "In by 0.97 Å", "move_over_0.5_Å": "2 In and 1 O", "bonds_broken": "3 In–O", "bonds_made": "2 In–O"}, "saddle": {"its_unstable_mode_moves_most": "O", "hydrogen": [{"nearest_O_Å": 0.995, "next_O_Å": 1.71, "between_those_O_Å": 2.53, "nearest_O's_metals": "In at 2.15 Å (5 O), In at 2.18 Å (5 O), In at 2.26 Å (6 O)", "Bader_charge_e": 0.61}], "moving_O's_metals": "Zn at 1.91 Å (4 O), In at 2.10 Å (5 O), In at 2.60 Å (5 O)", "atoms_within_3.5_Å_of_the_moving_O_xyz": "O 0.00 0.00 0.00; Zn 0.57 -0.13 -1.82; In 1.08 -1.38 1.16; In -1.14 2.24 -0.68; In -2.26 -1.58 0.51; O -2.75 0.38 0.49; O -0.41 1.50 -2.53; O 2.90 -0.50 0.42; O -0.46 -2.83 0.83; O 0.31 -1.95 -2.51; O -1.36 -0.42 2.94", "imaginary_wavenumber_cm⁻¹": 62}, "end": {"hydrogen_is": "a hydroxyl", "hydrogen": [{"nearest_O_Å": 0.987, "next_O_Å": 1.74, "between_those_O_Å": 2.53, "nearest_O's_metals": "Zn at 2.08 Å (4 O), In at 2.10 Å (6 O), In at 2.24 Å (6 O)", "Bader_charge_e": 0.6}]}, "end_over_the_start_eV": {"r²SCAN": 0.17, "HSE06": 0.11, "DD-PBE0": 0.12, "HISS": 0.11, "HSE06, relaxed": 0.11}, "barrier_eV": {"r²SCAN": 0.44, "HSE06": 0.49, "DD-PBE0": 0.49, "HISS": 0.59, "HSE06, relaxed": 0.51}, "barrier's_range_across_methods": {"eV": 0.15, "percent_of_their_mean": 30}, "zero-point_change_eV": -0.02, "rates": {"100 °C": {"prefactor_THz": 2.6, "log10_of_the_rate_per_second": {"r²SCAN": 6.4, "HSE06": 5.8, "DD-PBE0": 5.8, "HISS": 4.4, "HSE06, relaxed": 5.6}, "range_in_decades": 2.0, "H's_rate_over_D's": 1.0}, "250 °C": {"prefactor_THz": 2.4, "log10_of_the_rate_per_second": {"r²SCAN": 8.1, "HSE06": 7.7, "DD-PBE0": 7.7, "HISS": 6.7, "HSE06, relaxed": 7.5}, "range_in_decades": 1.5, "H's_rate_over_D's": 1.0}, "400 °C": {"prefactor_THz": 2.3, "log10_of_the_rate_per_second": {"r²SCAN": 9.0, "HSE06": 8.7, "DD-PBE0": 8.7, "HISS": 7.9, "HSE06, relaxed": 8.6}, "range_in_decades": 1.1, "H's_rate_over_D's": 1.0}}}, {"hop": "the proton moves to another O", "saddles_on_the_way": 2, "at_the_highest": "H turns on its O", "H_moves_Å": [3.49], "film's_change": {"furthest_move": "O by 0.83 Å", "move_over_0.5_Å": "2 O", "bonds_made": "2 In–O"}, "saddle": {"its_unstable_mode_moves_most": "H", "hydrogen": [{"nearest_O_Å": 0.971, "next_O_Å": 2.09, "between_those_O_Å": 2.79, "nearest_O's_metals": "Zn at 2.00 Å (4 O), In at 2.15 Å (5 O)", "Bader_charge_e": 0.55}], "atoms_within_3.5_Å_of_the_moving_H_xyz": "H 0.00 0.00 0.00; O -0.73 -0.33 -0.55; O -0.15 1.17 1.73; Zn 0.70 -0.59 -1.93; In -1.92 0.01 1.20; O 2.34 0.03 -0.86; In 2.27 0.88 1.12; O -2.57 1.85 0.37; O 1.30 -2.90 0.82; O 1.85 -0.37 2.68; In -0.56 3.08 1.15; O -1.45 -3.01 -0.09", "imaginary_wavenumber_cm⁻¹": 408}, "end": {"hydrogen_is": "a hydroxyl", "hydrogen": [{"nearest_O_Å": 0.984, "next_O_Å": 1.9, "between_those_O_Å": 2.59, "nearest_O's_metals": "In at 2.15 Å (6 O), In at 2.17 Å (5 O), In at 2.22 Å (6 O)", "Bader_charge_e": 0.61}]}, "end_over_the_start_eV": {"r²SCAN": 0.39, "HSE06": 0.32, "DD-PBE0": 0.32, "HISS": 0.21}, "barrier_eV": {"r²SCAN": 1.05, "HSE06": 0.88, "DD-PBE0": 0.89, "HISS": 0.71, "HSE06, relaxed": 0.88}, "barrier's_range_across_methods": {"eV": 0.34, "percent_of_their_mean": 39}, "zero-point_change_eV": 0.01, "rates": {"100 °C": {"prefactor_THz": 14.0, "log10_of_the_rate_per_second": {"r²SCAN": -1.1, "HSE06": 1.2, "DD-PBE0": 1.1, "HISS": 3.6, "HSE06, relaxed": 1.3}, "range_in_decades": 4.6, "H's_rate_over_D's": 1.4}, "250 °C": {"prefactor_THz": 18.0, "log10_of_the_rate_per_second": {"r²SCAN": 3.1, "HSE06": 4.7, "DD-PBE0": 4.6, "HISS": 6.4, "HSE06, relaxed": 4.8}, "range_in_decades": 3.3, "H's_rate_over_D's": 1.3}, "400 °C": {"prefactor_THz": 20.0, "log10_of_the_rate_per_second": {"r²SCAN": 5.4, "HSE06": 6.7, "DD-PBE0": 6.6, "HISS": 8.0, "HSE06, relaxed": 6.7}, "range_in_decades": 2.6, "H's_rate_over_D's": 1.3}}, "notes": ["At the end, relaxing in HSE06 led to another structure, with a move of 0.7 Å, so that has no value."]}, {"hop": "the proton moves to another O", "saddles_on_the_way": 1, "H_moves_Å": [1.18], "film's_change": {"furthest_move": "O by 0.45 Å", "bonds_broken": "1 In–O", "bonds_made": "2 In–O"}, "saddle": {"its_unstable_mode_moves_most": "H", "hydrogen": [{"nearest_O_Å": 1.178, "next_O_Å": 1.29, "between_those_O_Å": 2.42, "nearest_O's_metals": "In at 2.14 Å (5 O), In at 2.41 Å (6 O), In at 2.46 Å (5 O), In at 2.50 Å (6 O)", "Bader_charge_e": 0.6}], "atoms_within_3.5_Å_of_the_moving_H_xyz": "H 0.00 0.00 0.00; O -0.59 0.73 0.71; O 0.51 -1.13 -0.38; In 0.12 -1.36 1.69; In -1.77 1.21 -1.01; O 0.08 1.57 -1.96; O 1.64 0.15 2.24; Zn 2.29 -1.30 -1.17; In 1.24 2.11 1.70; O -2.86 -0.62 -1.35; O -2.01 -1.94 1.90; In -0.12 -3.15 -1.26; O 0.03 3.40 0.46", "imaginary_wavenumber_cm⁻¹": 969}, "end": {"hydrogen_is": "a hydroxyl", "hydrogen": [{"nearest_O_Å": 1.005, "next_O_Å": 1.66, "between_those_O_Å": 2.54, "nearest_O's_metals": "In at 2.15 Å (5 O), In at 2.35 Å (6 O), In at 2.39 Å (6 O)", "Bader_charge_e": 0.61}]}, "end_over_the_start_eV": {"r²SCAN": 0.96, "HSE06": 0.94, "DD-PBE0": 0.94, "HISS": 0.96, "HSE06, relaxed": 0.92}, "barrier_eV": {"r²SCAN": 1.12, "HSE06": 1.18, "DD-PBE0": 1.18, "HISS": 1.3, "HSE06, relaxed": 1.21}, "barrier's_range_across_methods": {"eV": 0.17, "percent_of_their_mean": 14}, "zero-point_change_eV": -0.15, "rates": {"100 °C": {"prefactor_THz": 1200.0, "log10_of_the_rate_per_second": {"r²SCAN": -0.1, "HSE06": -0.8, "DD-PBE0": -0.9, "HISS": -2.4, "HSE06, relaxed": -1.2}, "range_in_decades": 2.3, "H's_rate_over_D's": 2.7}, "250 °C": {"prefactor_THz": 430.0, "log10_of_the_rate_per_second": {"r²SCAN": 3.8, "HSE06": 3.3, "DD-PBE0": 3.2, "HISS": 2.2, "HSE06, relaxed": 3.0}, "range_in_decades": 1.7, "H's_rate_over_D's": 2.2}, "400 °C": {"prefactor_THz": 260.0, "log10_of_the_rate_per_second": {"r²SCAN": 6.0, "HSE06": 5.6, "DD-PBE0": 5.6, "HISS": 4.7, "HSE06, relaxed": 5.4}, "range_in_decades": 1.3, "H's_rate_over_D's": 2.0}}}]}, {"charge": "−1", "start": {"hydrogen_is": "H on metal", "hydrogen": [{"nearest_O_Å": 2.496, "its_metals": "In at 1.82 Å (5 O), In at 1.90 Å (5 O)", "Bader_charge_e": -0.44}]}, "search": "22 relaxations at neighbouring places, 14 NEBs and 22 saddles", "ionising": "It can give electrons to the conduction band, as it becomes a hydroxyl. In r²SCAN the lowest such way found has its top 0.85 eV over the start. That is only an upper bound, and has no rate, since the band lies well over its true edge at this k-point. That way is lower than any hop that was found at this charge, so in r²SCAN it would probably ionise first.", "hops": [{"hop": "H moves among the metals", "saddles_on_the_way": 1, "H_moves_Å": [2.62], "film's_change": {"furthest_move": "O by 1.63 Å", "move_over_0.5_Å": "4 O and 2 In", "bonds_broken": "5 In–O", "bonds_made": "6 In–O"}, "saddle": {"its_unstable_mode_moves_most": "O", "hydrogen": [{"nearest_O_Å": 2.421, "its_metals": "In at 1.96 Å (5 O), In at 1.99 Å (6 O)", "Bader_charge_e": -0.43}], "moving_O's_metals": "In at 2.10 Å (5 O), In at 2.12 Å (6 O), In at 2.61 Å (6 O), In at 2.63 Å (6 O)", "atoms_within_3.5_Å_of_the_moving_O_xyz": "O 0.00 0.00 0.00; In -1.07 1.72 0.55; In 2.00 0.35 -0.63; H 0.64 1.80 1.51; In 0.12 -2.60 -0.28; In 1.12 0.08 2.38; O -2.08 0.80 -1.60; O 1.84 -1.73 -1.10; O 0.85 -2.03 1.67; In -0.73 -0.30 -2.80; O -1.44 -2.04 -1.82; O 1.03 0.80 -2.81; In -2.96 -0.91 -0.76; O -2.76 -1.05 1.24; O 3.11 0.22 1.37; O -1.01 -0.27 3.30", "imaginary_wavenumber_cm⁻¹": 106}, "end": {"hydrogen_is": "H on metal", "hydrogen": [{"nearest_O_Å": 2.424, "its_metals": "In at 1.84 Å (5 O), In at 1.97 Å (6 O)", "Bader_charge_e": -0.42}]}, "end_over_the_start_eV": {"r²SCAN": 0.92, "HSE06": 0.89, "DD-PBE0": 0.89, "HISS": 0.79}, "barrier_eV": {"r²SCAN": 1.08, "HSE06": 1.05, "DD-PBE0": 1.05, "HISS": 0.98, "HSE06, relaxed": 1.11}, "barrier's_range_across_methods": {"eV": 0.13, "percent_of_their_mean": 12}, "zero-point_change_eV": -0.01, "rates": {"100 °C": {"prefactor_THz": 5.2, "log10_of_the_rate_per_second": {"r²SCAN": -1.9, "HSE06": -1.5, "DD-PBE0": -1.4, "HISS": -0.5, "HSE06, relaxed": -2.2}, "range_in_decades": 1.7, "H's_rate_over_D's": 1.3}, "250 °C": {"prefactor_THz": 4.7, "log10_of_the_rate_per_second": {"r²SCAN": 2.3, "HSE06": 2.5, "DD-PBE0": 2.6, "HISS": 3.3, "HSE06, relaxed": 2.0}, "range_in_decades": 1.2, "H's_rate_over_D's": 1.2}, "400 °C": {"prefactor_THz": 4.4, "log10_of_the_rate_per_second": {"r²SCAN": 4.5, "HSE06": 4.8, "DD-PBE0": 4.8, "HISS": 5.3, "HSE06, relaxed": 4.4}, "range_in_decades": 1.0, "H's_rate_over_D's": 1.1}}, "notes": ["At the end, relaxing in HSE06 led to another structure, with a move of 1.1 Å, so that has no value."]}]}], "note_on_the_runs": "A run of rough relaxations has up to four, with the time of all and the steps of the longest.", "run_times": ["rough r²SCAN relaxations of a search, in our DFT code, 10 runs (175 atoms): 319 to 4,694 s each on 4 vCPUs (AMD EPYC, Intel Xeon).", "rough r²SCAN bands, with their saddles and descents, in our DFT code, 34 runs (175 atoms): 138 to 3,550 s each on 8 vCPUs (AMD EPYC, Intel Xeon).", "rough r²SCAN bands, with their saddles and descents, in our DFT code, 3 runs (175 atoms): 558 to 1,453 s each on 4 vCPUs (AMD EPYC).", "a rough r²SCAN saddle and its descents, in our DFT code, 2 runs (175 atoms): 292 to 371 s each on 4 vCPUs (AMD EPYC).", "r²SCAN saddle search and single point, in our DFT code, 6 runs (175 atoms): 353 to 1,450 s each on 8 vCPUs (AMD EPYC 9755, Intel Xeon).", "single points in HSE06, DD-PBE0, HISS, with the search for lower states, in our DFT code, 10 runs (175 atoms): 40 to 69 s each on one H100.", "HSE06 saddle search and single point, in our DFT code, 5 runs (175 atoms): 31 to 61 s each on one H100.", "r²SCAN relaxation and single point, in our DFT code, 5 runs (175 atoms): 232 to 404 s each on 8 vCPUs (AMD EPYC, AMD EPYC 9755, Intel Xeon).", "HSE06 relaxation and single point, in our DFT code, 5 runs (175 atoms): 23 to 38 s each on one H100.", "the whole cell's rough r²SCAN force constants, by finite differences, in our DFT code, 10 runs (175 atoms): 214 to 258 s each on one H100.", "single points in r²SCAN, HSE06, DD-PBE0, HISS, with the search for lower states, in our DFT code, 5 runs (175 atoms): 41 to 51 s each on one H100."]}